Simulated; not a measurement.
{"formula": "BaRh2Si9", "space_group": "C2/c", "property": "elastic stiffness", "method": {"name": "r²SCAN, from the stresses under strains of about 1% with the atoms relaxed, at 0 K", "program": "dft", "known_error": "In our tests of r²SCAN on semiconductors and insulators without moments, the bulk modulus was typically 6% from the measured one (167 crystals), and the shear modulus 4%, mostly too high (57)."}, "notes": ["The constants are the independent ones, in Voigt's notation, with x along a and y in the plane of a and b.", "The first three moduli are a polycrystal's, as Hill's means of Reuss's and Voigt's bounds, and they give the sound speeds and the Debye temperature. The hydrostatic bulk modulus is a single crystal's, in the limit of zero pressure. The minimum conductivity is Cahill's estimate of what vibrations alone would carry in the same solid fully disordered, at high temperature, and isn't the crystal's.", "An elastically stable crystal can still have unstable vibrations.", "The remaining notes are on the crystal's structure and ground state.", "In an intermetallic compound, boride, carbide or silicide of a transition metal, the gap in r²SCAN can be too wide as well as too narrow."], "values": {"bulk_modulus_GPa": 119, "shear_modulus_GPa": 78.9, "young_modulus_GPa": 194, "poisson_ratio": 0.23, "elastically_stable": true, "elastic_constants_GPa": {"C11": 224, "C12": 64.7, "C13": 69.8, "C22": 220, "C23": 61.2, "C33": 239, "C44": 72.8, "C55": 82.0, "C66": 78.4, "C15": 1.9, "C25": -2.2, "C35": -3.5, "C46": -5.5}, "density_g_per_cm3": 4.75, "hydrostatic_bulk_modulus_GPa": 119, "bulk_modulus_bounds_GPa": [119, 119], "shear_modulus_bounds_GPa": [78.6, 79.1], "universal_anisotropy_index": 0.03, "bulk_over_shear_modulus": 1.51, "young_moduli_along_x_y_z_GPa": [193, 193, 208], "linear_compressibilities_along_x_y_z_per_TPa": [2.78, 3.01, 2.61], "longitudinal_sound_speed_km_per_s": 6.87, "transverse_sound_speed_km_per_s": 4.07, "mean_sound_speed_km_per_s": 4.51, "debye_temperature_K": 519, "minimum_lattice_thermal_conductivity_W_per_m_K": 1.2}, "structure": {"cell": {"a": 6.235, "b": 21.366, "c": 6.249, "beta": 90.36}, "sites": [["Ba", "4e", 0, 0.1869, 0.25], ["Rh", "4e", 0, 0.569, 0.25], ["Rh", "4e", 0, 0.9318, 0.25], ["Si", "4e", 0, 0.7504, 0.25], ["Si", "8f", 0.0006, 0.3402, 0.5248], ["Si", "8f", 0.1264, 0.0435, 0.1113], ["Si", "8f", 0.128, 0.4555, 0.3889], ["Si", "8f", 0.2267, 0.159, 0.7528]], "relaxed_in": "r²SCAN", "starting_structure": "a calculated one from the Materials Project"}, "ground_state": {"method": "r²SCAN", "program": "dft", "energy_above_hull_meV_per_atom": 11, "magnetic_order": "none"}, "run_times": {"this_property": ["r²SCAN relaxation in a fixed cell for the elastic constants, 8 runs (24 atoms, 9×9×9 k-mesh): from 3.3 min (4 steps) to 9.3 min (6 steps) on 16 vCPUs (AMD EPYC), summing to 48 min."]}}